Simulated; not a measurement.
{"formula": "Zr5MoN6", "space_group": "C2/m", "property": "orbital make-up of the electronic states", "method": {"name": "r²SCAN, with Löwdin's projections of the states", "program": "our DFT code", "known_error": "In our tests on 61 crystals, our DFT code and VASP agreed within 0.05 eV on a centre and 1 point on a share nine times in ten, but another choice of orbitals often changes a share by 10 to 60% of itself, and typically moves a centre by 0.1 eV, or by 0.3 for an early metal's d and 0.7 for a metal's p."}, "notes": ["Our DFT code projects the states on free atoms' orbitals, made orthogonal by Löwdin's method, and our own script averages over energy, so counts and shares are approximate.", "A shell's centre is the mean energy of the middle 80% of its filled states, over all its element's atoms, and its marks are the means around their 10% and 90% points. Its count includes its share of the bonds, so a formally empty shell has one too.", "What a shell has below the lowest energy that is counted, as in the 2s bands of N, O and F, is left out, so its count can be short.", "Energies are from the Fermi level, and states are counted down to −12 eV. A shell may have gaps between its marks, so its centre is a mean and needn't be a level. Weight in a distant band can pull a mark far out, and the centre too.", "Densities of states are of both spins, and are converged to about 5%, except beside narrow peaks and in dips. Those at the Fermi level are averaged over about 0.1 eV, so beside a steep edge they take in its tail.", "The rest of the states lies in shells that aren't named, such as most elements' outer s, or in no orbital, as between the atoms. Most metals' empty p shells aren't projected on, so their neighbours' counts and shares take in part of that weight."], "values": {"filled_shells": {"Zr 4d": {"electrons_per_atom": 2.4, "centre_eV": -4.71, "lower_mark_eV": -7.0, "upper_mark_eV": -0.7}, "Mo 4d": {"electrons_per_atom": 4.8, "centre_eV": -3.24, "lower_mark_eV": -6.5, "upper_mark_eV": -0.8}, "N 2p": {"electrons_per_atom": 4.1, "centre_eV": -5.57, "lower_mark_eV": -7.1, "upper_mark_eV": -3.5}}, "states_at_the_fermi_level_per_eV_per_atom": 0.4, "mean_states_per_eV_per_atom_in_ranges_from_the_fermi_level": {"−1.5 to 0 eV": 0.27, "−0.3 to 0 eV": 0.33, "0 to 0.3 eV": 0.44, "0 to 1.5 eV": 0.43}, "shares_at_the_fermi_level_percent": {"Zr 4d": 64, "N 2p": 17, "Mo 4d": 16, "the rest": 4}, "states_at_the_fermi_level_per_eV_per_atom_of_its_element": {"Zr 4d": 0.61, "Mo 4d": 0.76, "N 2p": 0.13}}, "structure": {"cell": {"a": 5.568, "b": 9.664, "c": 5.543, "beta": 109.32}, "sites": [["Zr", "2a", 0, 0, 0], ["Zr", "4g", 0, 0.3408, 0], ["Zr", "4h", 0, 0.1658, 0.5], ["Mo", "2d", 0, 0.5, 0.5], ["N", "4i", 0.2447, 0, 0.7475], ["N", "8j", 0.2466, 0.1701, 0.2469]], "relaxed_in": "r²SCAN", "starting_structure": "a calculated one from the Alexandria database"}, "ground_state": {"method": "r²SCAN", "program": "our DFT code", "energy_above_hull_meV_per_atom": 65, "magnetic_order": "none"}, "notes_on_the_results": {"notes": ["Within 1.5 eV of the Fermi level the density of states, per eV and atom and averaged over about 0.1 eV, is highest (0.56) at the upper end of that range. Within 1.5 eV of the Fermi level it is lowest (0.13) at −0.60 eV."]}, "run_times": {"this_property": ["Our DFT code, r²SCAN single point with density of states (12 atoms, 448 k-points, 2,548-point k-mesh for the density of states): 44 s on 16 vCPUs (AMD EPYC)."]}}